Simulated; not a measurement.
{"formula": "RuSi", "space_group": "Pm-3m", "property": "dilute substitutional solute", "of": {"solute": "Ba"}, "method": {"name": "r²SCAN supercell, relaxed in a fixed cell and corrected for its strain", "program": "dft", "known_error": "In pure non-magnetic metals, plain r²SCAN missed 22 measured heats of solution by 0.13 eV on average and up to 0.5, 32 changes of volume by 0.6 Å³ and up to 3.8, with transition metals' the worst, and 18 bindings with a vacancy by 0.07 eV and up to 0.2, and all three heats at saturation were 0.3 to 0.7 eV too high; no compound was checked."}, "notes": ["One atom of Ba took the place of one of Si or Ru in a supercell of 64 atoms that repeats every 10.1 Å, and the atoms were relaxed in the fixed cell. Each of two unlike sites was calculated.", "The remaining notes are on the crystal's structure and ground state.", "A real form can lie above another if it is made at high pressure or temperature. DFT can also misrank two forms, as r²SCAN puts rutile above anatase, and hcp Co above bcc."], "caution": "Some of these results are doubtful; see the notes after them.", "structure": {"cell": {"a": 2.913}, "sites": [["Ru", "1a", 0, 0, 0], ["Si", "1b", 0.5, 0.5, 0.5]], "relaxed_in": "r²SCAN", "starting_structure": "a calculated one from the Materials Project"}, "values": {"replaces": "Si", "heat_of_solution_from_its_element_eV": 4.94, "chemical_potential_of_the_replaced_atom_for_that_heat_from_its_element_eV": -1.3, "heat_of_solution_at_saturation_eV": 5.94, "change_of_volume_Å3_per_solute_atom": 19.4, "strongest_binding_with_a_neighbouring_vacancy_that_is_not_rare_at_that_chemical_potential_eV": null}, "ground_state": {"method": "r²SCAN", "program": "dft", "energy_above_hull_meV_per_atom": 10, "magnetic_order": "none"}, "notes_on_the_results": {"notes": ["With a lone vacancy of Si, a check fails. It seems to shift the Fermi level of so small a supercell, which can make its energy far too high. So any figure below for the binding energy is only as calculated, and doesn't count as a value.", "Its heat of solution on Si is 4.94 eV, counted from bcc Ba (space group Im-3m). That is for the growth of the host that favours the solute most, with a chemical potential, counted from the element at 0 K, of −1.30 eV for Si, in equilibrium with elemental Ru. The heat would be 8.94 eV on Ru, in the growth that favours each. So those differences needn't be site preferences. The Ba prefers the site of Si to that of Ru by 4.77 eV where the host is grown poorest in Si, and the site of Si to that of Ru by 3.21 eV where it is poorest in Ru. At saturation the heat on Si is 5.94 eV, with chemical potentials, counted from the elements at 0 K, of −1.00 eV for Ba and −1.30 eV for Si, in equilibrium with elemental Ru and solid BaRu₂Si₂ (structure by analogy). That heat depends on how stable solid BaRu₂Si₂ really is, for which only a predicted structure was used. The higher the heat at saturation, the less dissolves.", "With the Ba on Si, relaxing moves the nearest atoms: 8 Ru by 0.18 Å outwards; 6 Si by 0.11 Å outwards. The Ba stays on the site, and as nearest neighbours has 8 Ru at 2.70 Å and 6 Si at 3.02 Å. By the cell's stress and the host's bulk modulus, each atom of Ba would swell the crystal by 19.4 Å³, or 157% of a mean atom's volume. For the fixed cell's strain, 0.27 eV has been taken off its energy there. For a large misfit, larger cells changed the heats by up to 0.2 eV in our three tests, and may change them by more. This state has no moments, and no run started with one on the solute.", "On Ru the Ba would change the volume by +23.2 Å³, and has 8 Si at 2.62 to 2.85 Å and 6 Ru at 2.72 to 3.34 Å.", "Its binding energy with a vacancy of Si at 2.91 Å is 0.01 eV, which is too little to tell from none. There the Ba, which is on Si, moves 0.35 Å towards the empty site. With other neighbours it is 1.23 eV for Ru at 2.52 Å. Each is counted from the solute and the vacancy in cells of their own, with every cell corrected for its strain. A lone vacancy takes −0.85 eV on Si and 2.07 eV on Ru, in the growth for which the heat of solution is given. A kind that takes over 0.3 eV more than the cheapest is rare, and its binding doesn't count.", "No site between the atoms was calculated. Each cell was relaxed again after the Ba, or a lone vacancy's neighbour, had been pushed 0.3 Å off its place, so that no symmetry could hold it. That lowered the cell's energy by 0.23 eV for the lone Ba on Ru, and the results above are for that form. A lower form may still have been missed. Zero-point motion and the entropy of vibrations are left out.", "The remaining notes are on the crystal's structure and ground state.", "The crystal lies 10 meV per atom above another structure of this formula, one from the Materials Project in space group P2_13."]}, "run_times": {"this_property": ["Choice of a supercell: 3 s on 16 vCPUs (AMD EPYC).", "r²SCAN single point, 3 runs (2 atoms, 6,912 k-points): 5 to 6 s each on 4 vCPUs (AMD EPYC), summing to 16 s.", "r²SCAN single point, 14 runs: from 21 s (64 atoms, 3×3×3 k-mesh, spin-polarised) to 7.0 min (64 atoms, 6×6×6 k-mesh) on 16 vCPUs (AMD EPYC), summing to 19 min.", "r²SCAN relaxation in a fixed cell, 19 runs (3×3×3 k-mesh): from 15 s (64 atoms, 4 steps) to 2.6 min (63 atoms, 8 steps) on 16 vCPUs (AMD EPYC), summing to 18 min.", "Together these used 9.9 vCPU-hours.", "Its runs, timed or not, include those on the perfect crystal, but not any shared ones behind its elements' energies and its competing phases."]}}